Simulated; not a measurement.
{"formula": "TlBa2LaCu2O7", "space_group": "Pmm2", "property": "a calculation that gave no result", "of": {"calculation": "magnetocrystalline anisotropy", "settings": {"functional": "r2SCAN", "self-consistent": false}}, "method": {"name": "magnetocrystalline anisotropy, for the crystal as relaxed in r²SCAN+U (U = 3 eV on Cu)", "program": "dft"}, "notes": ["The remaining notes are on the crystal's structure and ground state.", "In our tests on ten oxides and oxychlorides of divalent Cu, the gap in r²SCAN with a U missed measured ones by 0.4 eV on average, and was from 1.0 too narrow to 0.4 too wide.", "r²SCAN+U can choose the wrong magnetic order, or give one to a crystal that really has none.", "Where Cu is beyond divalent, the gap and the moments can be false: r²SCAN with a U gave both to LaCuO₃, whose films are paramagnetic metals (Wang et al., arXiv:2504.07369, 2025)."], "structure": {"cell": {"a": 3.916, "b": 12.624, "c": 3.944}, "sites": [["Tl", "1a", 0, 0, 0], ["Ba", "2h", 0.5, 0.2043, 0.4399], ["La", "1d", 0.5, 0.5, 0.4404], ["Cu", "2g", 0, 0.3588, 0.9398], ["O", "1c", 0.5, 0, 0.3187], ["O", "2g", 0, 0.1652, 0.9215], ["O", "2g", 0, 0.3749, 0.4397], ["O", "2h", 0.5, 0.3757, 0.9414]], "relaxed_in": "r²SCAN+U (U = 3 eV on Cu)", "starting_structure": "a calculated one from the Materials Project"}, "ground_state": {"method": "r²SCAN+U", "program": "dft", "energy_above_hull_meV_per_atom": 0, "magnetic_order": "antiferromagnetic"}, "notes_on_the_results": {"notes": ["The anisotropy is not settled, since the spins' response to spin–orbit coupling could not be solved in second variation. Self-consistent runs, which don't need that response, weren't made."]}, "run_times": {"this_calculation": ["r²SCAN single point with force-theorem magnetic anisotropy, stopped by an error (26 atoms, 32 k-points, spin-polarised): 3.0 min on 16 vCPUs (Intel Xeon).", "r²SCAN single point (26 atoms, 32 k-points, spin-polarised): 2.5 min on 4 vCPUs (Intel Xeon).", "r²SCAN single point (26 atoms, 75 k-points, spin-polarised): 83 s on 16 vCPUs (Intel Xeon).", "pymatgen, Ewald sums of magnetic dipoles: 2 s on 4 vCPUs (AMD EPYC).", "Together these used 80 vCPU-minutes."]}}